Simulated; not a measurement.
{"formula": "SrNiO3", "space_group": "P6_3/mmc", "property": "electric field gradients and quadrupole couplings", "method": {"name": "r²SCAN+U (U = 2.4 eV on Ni)", "program": "our DFT code", "known_error": "In our tests on 74 crystals, none a known magnet or with a U, 83 quadrupole couplings lay typically 10% from the measured ones, but small ones can be far off, and in four salts with nearly degenerate d orbitals Fe's Mössbauer splittings were mostly 1.6 to 3 times too large."}, "notes": ["The gradients are for atoms at rest. Vzz is the tensor's principal value of largest size. A coupling is the size of eQVzz/h, for the isotope's tabulated quadrupole moment Q (Stone, IAEA, INDC(NDS)-0833, 2021).", "The gradient at Ni is less sure than the known error says. In our repeats of gradients over 0.3 × 10²¹ V/m² that passed our other checks, our DFT code's and VASP's sizes differed by over a quarter at 17 of 48 sites of Ni and 12 of 44 of Ir, against 4% of all others.", "The remaining notes are on the crystal's structure and ground state.", "In a compound of low-spin Fe, Co or Ni without moments, the gap in r²SCAN+U can be too wide as well as too narrow."], "caution": "The crystal's structure or ground state is in some doubt; see the notes after the results.", "structure": {"cell": {"a": 5.379, "c": 4.734}, "sites": [["Sr", "2c", "1/3", "2/3", 0.25], ["Ni", "2a", 0, 0, 0], ["O", "6h", 0.8459, 0.6918, 0.25]], "relaxed_in": "r²SCAN+U (U = 2.4 eV on Ni)", "starting_structure": "a calculated one from the Materials Cloud three-dimensional crystals database, as copied in the data set Massive Atomic Diversity"}, "values": {"sites": {"Sr": {"Vzz_1e21_V_per_m2": 8.12, "asymmetry": 0.0, "isotope": "87Sr", "quadrupole_coupling_size_MHz": 59.9, "highest_NQR_line_MHz": 9.99}, "Ni": {"Vzz_1e21_V_per_m2": 1.45, "asymmetry": 0.0, "isotope": "61Ni", "quadrupole_coupling_size_MHz": 5.68, "highest_NQR_line_MHz": 2.84}, "O": {"Vzz_1e21_V_per_m2": -13.0, "asymmetry": 0.06, "Vzz_axis": "at right angles to c", "isotope": "17O", "quadrupole_coupling_size_MHz": 8.06, "highest_NQR_line_MHz": 2.42}}}, "ground_state": {"method": "r²SCAN+U", "program": "our DFT code", "energy_above_hull_meV_per_atom": 17, "magnetic_order": "none"}, "notes_on_the_results": {"notes": ["By Löwdin's projections, O's p orbital along the axis of Vzz holds 1.84 electrons, and the two across it 1.53 each on average. These counts move charge from anions to cations, so they compare only between sites with like neighbours, and to about 0.03 electron. They can explain a change of tens of percent in a gradient, but no smaller one.", "The remaining notes are on the crystal's structure and ground state.", "The crystal lies 17 meV per atom above another structure of this formula, one from our own calculations in space group Pnma."]}, "run_times": {"this_property": ["Our DFT code, r²SCAN+U single point with electric field gradients (10 atoms, 392 k-points): 14 s on 4 vCPUs (AMD EPYC).", "Our DFT code, r²SCAN+U single point (10 atoms, 392 k-points): 8 s on 4 vCPUs (AMD EPYC).", "Together these used 88 vCPU-seconds."]}}